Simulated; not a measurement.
{"film": "amorphous In–Ga oxide (In:Ga = 1:5)", "defect": "two H in an oxygen vacancy", "method": "Plane-wave PAW DFT in VASP 6.6.1, with the potentials In_d, Ga_d_GW, Zn, O and H, at 450 eV, in a periodic amorphous cell of about 72 metal atoms, made self-consistent at the one k-point (¼, ¼, ¼). Each run begins with a rough one in PBEsol, which in a charged cell gives a BRMIX warning, as it starts from neutral atoms. Every run is a single point at a structure that r²SCAN relaxed in our DFT code, in a cell that a learned potential had quenched. A defect's structure is a minimum from a search about one site. It needn't be the lowest there, nor its charge the stable one. The cell has one defect for about 100 O, and a uniform background cancels any charge. Its O are matched to the perfect film's by the least movement, which also names any vacant site, and a distance from the defect is from the nearest of that site and its H. r²SCAN and LAK are meta-GGAs, and HSE06 is a screened hybrid. A quadrupole coupling, as NMR sees it, is C_Q = eQV_zz/h, where V_zz is the largest principal value in size of the electric field gradient at the nucleus, with the atoms at rest and no spin. η is that tensor's asymmetry, from 0 to 1, and near 1 the sign of C_Q means little. Q is 2.85783 for ²H, −25.58 for ¹⁷O, 772 for ¹¹⁵In, 107 for ⁷¹Ga and 122 for ⁶⁷Zn, in mb (Pyykkö, Mol. Phys. 116, 1328, 2018), the last good to 8%. The cores are frozen, so their polarisation is left out. The atoms described are any H, any hydroxyl's O, the nearest metal to any H on metal and, where electrons are trapped, the nearby metal or pair of metals whose spheres gain most s electrons in r²SCAN. Beside an H, those must also match the metals that hold the electrons in our DFT code. If that leaves no O or no metal, the most changed one is added, which is that within 4 Å whose 1s level the defect moves most, up or down. In, Ga and Zn count as bonded to O within 2.65, 2.35 and 2.5 Å, and to H within 2.45, 2.2 and 2.25, and H to O within 1.3.", "film's_making": "The film is modelled by 8 cubic, periodic and stoichiometric cells of 180 atoms, with no surface and no hydrogen of their own. A learned potential cooled each from a melt, at 10 K/ps from 1,900 to 700 K, at no pressure. r²SCAN relaxed the cells to zero pressure, though a cube keeps a shear stress of about 1 GPa, and aged them: it put a vacancy (neutral, and +2) or a proton at each O, or a hydride beside each metal atom, relaxed, undid that and relaxed again, and kept any form that was over 0.04 eV lower with no O–O or metal–metal bond. A wider search can still find lower ones. A sputtered or ALD film isn't made so, and its structure may differ.", "known_errors": "Against PySCF's r²SCAN with all electrons in 11 small molecules, the gradients at In, Ga and Zn were on average 10 to 12% too small with the usual potentials, and 2 to 4% with semicore ones, which free the next s and p shells. With either they were about 4% too small at O, and 3% too large at H. In four cells of amorphous InGaZnO₄, semicore potentials raised In's by 10%, Ga's by 9% and Zn's by 4%. No value here is corrected for that. In five defects' cells with the usual potentials, a cutoff of 600 eV or four k-points moved an element's in r²SCAN by under 1% on average. No larger cell was tried, and no second code has repeated a film.", "lab_check": "Against seven measured couplings of Zn, Ga and O in crystalline oxides and hydroxides, r²SCAN's median miss was 20%, which misses our bar of 15%, LAK's 20% and HSE06's 18%. r²SCAN's were 20 to 26% too small at three Ga, 43% at the one Zn, and up to 17% too large at three O. With semicore potentials, which we tried afterwards, its median miss was 18%. We found none at In or H, or in a film.", "series": "Quadrupole couplings: pairs of H in oxygen vacancies in amorphous In–Ga oxide (In:Ga = 1:5)", "cell": {"name": "cell 8, site 99", "atoms_with_no_defect": "In12 Ga60 O108", "side_Å": 12.98, "film's_density_g/cm³": 5.5}, "charge": "+2", "hydrogen_is": "one H on metal and a hydroxyl", "metals_about_the_vacant_site_in_the_perfect_film": "InGa2", "atoms_within_4_Å_of_the_defect_or_described_below,_by_their_numbers_in_this_cell,_xyz_in_Å": "the vacant site: -0.12 0.31 -0.03; H 179: 0.00 0.00 0.00; H 180: 1.42 0.18 1.75; O 120: 0.73 0.10 2.45; Ga 26: 0.60 -0.26 -1.68; Ga 41: -0.95 -0.23 1.52; O 136: 2.75 -0.23 0.60; In 5: -1.40 2.20 -0.44; O 132: -0.05 1.59 -1.99; O 74: -2.26 -1.04 0.32; O 89: -1.56 1.52 1.69; O 178: 1.27 -1.96 -1.12; Ga 58: 2.20 -1.98 0.43; O 176: 1.06 -2.52 1.84; In 7: 1.16 1.29 4.28; Ga 38: 1.61 -1.93 3.66; In 10: 4.24 0.03 2.20; O 108: -0.83 -1.03 -2.57; O 94: 3.25 1.60 3.62; Ga 66: -2.01 -1.81 -1.37; Ga 68: 3.36 1.25 -0.47; O 140: 3.52 -1.61 3.23; O 98: 4.08 1.92 1.15; O 151: 2.34 0.39 -2.22; O 129: 1.76 -0.61 4.91; O 165: -3.13 1.24 -1.26; O 100: -0.24 3.61 0.74; Ga 53: 1.60 2.14 -2.54; O 111: -1.90 -1.14 2.84; O 72: 2.41 2.76 -1.01; Ga 37: 3.59 3.11 2.47; Ga 12: -3.86 -0.12 -0.21; O 102: -1.24 -3.43 -1.10; O 95: 0.48 3.25 3.90; Ga 23: 0.46 -3.43 -1.85; O 79: -0.77 0.63 5.02", "nuclei": [{"nucleus": "²H of atom 179", "is": "an H on metal", "neighbours_(and_how_many_O_each_metal_has)": "Ga at 1.80 Å (4 O), Ga at 1.81 Å (4 O); nearest O at 2.51 and 2.54 Å; H at 2.26 Å", "C_Q_MHz": {"r²SCAN": 0.062, "LAK": 0.065, "HSE06": 0.066}, "η": {"r²SCAN": 0.06, "LAK": 0.06, "HSE06": 0.06}}, {"nucleus": "²H of atom 180", "is": "a hydroxyl's H", "neighbours_(and_how_many_O_each_metal_has)": "nearest O at 0.982 and 1.81 Å; its O has Ga at 1.95 Å (4 O), In at 2.23 Å (6 O); H at 2.26 Å", "C_Q_MHz": {"r²SCAN": 0.237, "LAK": 0.236, "HSE06": 0.238}, "η": {"r²SCAN": 0.08, "LAK": 0.08, "HSE06": 0.08}}, {"nucleus": "¹⁷O of atom 120", "is": "a hydroxyl's O", "neighbours_(and_how_many_O_each_metal_has)": "Ga at 1.95 Å (4 O), In at 2.23 Å (6 O); H at 0.982 Å", "from_the_defect_Å": 0.98, "in_the_perfect_film": "Ga at 1.86 Å (4 O), Ga at 1.94 Å (6 O), In at 2.13 Å (6 O)", "moved_from_there_Å": 0.33, "in_the_perfect_film_in_r²SCAN": {"C_Q_MHz": 3.81, "η": 0.38}, "C_Q_MHz": {"r²SCAN": 5.59, "LAK": 5.52, "HSE06": 5.73}, "η": {"r²SCAN": 0.85, "LAK": 0.97, "HSE06": 0.81}}, {"nucleus": "⁷¹Ga of atom 26", "is": "the nearest metal to an H on metal", "neighbours": "O at 1.86, 1.91, 1.93 and 1.98 Å; H at 1.80 Å; nearest metal Ga at 2.74 Å", "from_the_defect_Å": 1.8, "in_the_perfect_film": "O at 1.87, 1.89, 1.93, 1.97 and 2.04 Å; nearest metal Ga at 2.74 Å", "moved_from_there_Å": 0.06, "in_the_perfect_film_in_r²SCAN": {"C_Q_MHz": 9.4, "η": 0.36}, "C_Q_MHz": {"r²SCAN": 21.7, "LAK": 21.6, "HSE06": 22.8}, "η": {"r²SCAN": 0.16, "LAK": 0.15, "HSE06": 0.15}}], "other_atoms_within_4_Å": {"columns": "the atom (and its neighbours), its distance from the defect in Å, C_Q in MHz in the perfect film in r²SCAN, the same here in r²SCAN, LAK and HSE06, and η here in r²SCAN", "rows": ["Ga 41 (4 O and 1 H, was 4 O) 1.81 17.1 10.7 10.8 11.0 0.99", "O 136 (InGa2) 1.81 5.00 -4.75 -4.55 -4.86 0.48", "In 5 (5 O) 2.32 235 -114 -114 -121 0.51", "O 132 (InGa2) 2.34 3.99 5.57 5.25 5.73 0.67", "O 74 (Ga3) 2.51 3.26 3.60 3.43 3.74 0.40", "O 89 (InGa3, was Ga3) 2.55 3.09 3.51 3.34 3.68 0.83", "O 178 (Ga3) 2.59 5.61 5.42 5.00 5.65 0.06", "Ga 58 (4 O) 2.66 13.6 12.3 12.3 12.8 1.00", "O 176 (Ga3) 2.73 4.44 4.57 4.34 4.67 0.47", "In 7 (6 O) 2.77 -138 221 219 231 0.86", "Ga 38 (5 O, was 6 O) 2.85 -14.3 30.6 30.9 31.3 0.65", "In 10 (6 O, was 5 O) 2.86 252 -185 -184 -195 0.73", "O 108 (Ga3) 2.89 5.52 5.67 5.37 5.81 0.17", "O 94 (In2Ga2) 2.98 -1.94 1.81 -1.80 1.84 0.98", "Ga 66 (4 O) 3.03 22.4 -18.3 -18.2 -18.9 0.95", "Ga 68 (5 O) 3.13 13.5 10.0 10.1 10.3 0.95", "O 140 (In3Ga) 3.13 2.84 2.47 2.39 2.52 0.71", "O 98 (InGa2) 3.24 -4.78 5.13 4.84 5.31 0.84", "O 151 (Ga4) 3.25 -2.84 -3.07 -2.96 -3.17 0.34", "O 129 (In2Ga) 3.27 5.21 6.20 5.83 6.39 0.35", "O 165 (InGa2) 3.38 5.98 5.86 5.44 6.10 0.39", "O 100 (InGa2) 3.40 3.43 3.48 3.26 3.57 0.57", "Ga 53 (4 O) 3.55 -26.7 -25.7 -25.7 -26.9 0.65", "O 111 (Ga3) 3.60 5.13 5.13 4.79 5.34 0.27", "O 72 (InGa2) 3.66 5.40 5.60 5.22 5.83 0.30", "Ga 37 (4 O) 3.71 33.9 31.9 31.7 32.9 0.51", "Ga 12 (5 O) 3.77 -13.1 -12.1 -12.2 -12.6 0.07", "O 102 (Ga3) 3.81 5.92 6.01 5.58 6.23 0.07", "O 95 (InGa2) 3.86 5.98 6.31 5.88 6.54 0.26", "Ga 23 (4 O) 3.92 6.1 7.3 7.4 7.7 0.81", "O 79 (InGa2) 3.96 4.40 4.47 4.21 4.59 0.52"]}, "run_times": ["r²SCAN ground state, with core levels and field gradients, in VASP, 2 runs (180 to 181 atoms): 735 to 777 s each on 16 vCPUs (AMD EPYC, Intel Xeon).", "LAK ground state, with core levels and field gradients, in VASP (181 atoms): 865 s on 16 vCPUs (Intel Xeon).", "HSE06 ground state, with core levels and field gradients, in VASP (181 atoms): 3,912 s on 16 vCPUs (AMD EPYC)."]}